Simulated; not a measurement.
{"formula": "CsLi2Ca2Br7", "space_group": "I4/mmm", "property": "band gap", "method": {"name": "HSE06, without phonons or spin–orbit coupling, but for the values that name the coupling", "program": "dft"}, "notes": ["Coordinates of k are in the reciprocal axes of the conventional cell."], "values": {"band_gap_eV": 5.8, "gap_type": "indirect", "valence_top_at": "zone-boundary point k = (0.5, 0.5, 0.5)", "conduction_bottom_at": "Γ", "least_direct_gap_eV": 5.95, "least_direct_gap_at": "Γ", "band_gap_with_spin_orbit_eV": 5.75}, "structure": {"cell": {"a": 5.662, "c": 22.386}, "sites": [["Cs", "2a", 0, 0, 0], ["Li", "4d", 0, 0.5, 0.25], ["Ca", "4e", 0, 0, 0.3741], ["Br", "2b", 0, 0, 0.5], ["Br", "4e", 0, 0, 0.2477], ["Br", "8g", 0, 0.5, 0.1259]], "relaxed_in": "r²SCAN+rVV10", "starting_structure": "a calculated one from the Alexandria database"}, "ground_state": {"method": "r²SCAN+rVV10", "program": "dft", "energy_above_hull_meV_per_atom": 18, "band_gap_eV": 5.28, "magnetic_order": "none"}, "notes_on_the_results": {"notes": ["The gap with spin–orbit coupling is HSE06's, less the 0.05 eV that the coupling takes from the gap in r²SCAN on this structure."], "on_the_method": {"known_error": "In our tests on ten ionic halides to which it gave 4 to 6 eV, HSE06 was 1.1 to 2.6 eV narrower than the measured band gap."}}, "run_times": {"this_property": ["HSE06 single point with band energies (12 atoms, 25 k-points, bands at 4 k-points): 21 s on 16 vCPUs (Intel Xeon).", "r²SCAN single point, 2 runs (12 atoms): 12 s (25 k-points) and 24 s (100 k-points) on 4 vCPUs (Intel Xeon).", "r²SCAN single point with band energies, 2 runs (12 atoms, 25 k-points): 21 s (bands at 15 k-points) and 33 s (bands at 33 k-points) on 4 vCPUs (Intel Xeon).", "r²SCAN+SOC single point with band energies (12 atoms, 25 k-points, with a search for the band edges over many further k-points): 11 s on 16 vCPUs (Intel Xeon).", "Together these used 15 vCPU-minutes.", "Of these, the runs added for a study of the band edges with spin–orbit coupling (methods run: r²SCAN, r²SCAN+SOC) used 8.9 vCPU-minutes.", "A calculation may also rest on runs that weren't added for it."]}}